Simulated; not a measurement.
{"step": "cyclo[C(C(CH2)2)CH(O)CHC(C)CHCH]* → cyclo[C(C(CH)(CH2))CH(O)CHC(C)CHCH]* + H*", "face": "Ru(0001)", "about": "Part of a network of reactions for the thermal atomic layer deposition of Ru on itself. The slab was cut from the crystal at rev-vdW-DF2's lattice (a = 2.711, c = 4.276 Å), and is 6.4 Å thick, with its lowest 50% of atoms held. In rev-vdW-DF2's tests of this slab with Cl, CO and an adatom, a finer k-mesh than the energies' moved an energy of adsorption by up to 0.01 eV (0.5%), a wider cell (where the site was the same) by 0.01 eV (0.6%), and more held layers by 0.07 eV (3.3%), where the percentages are of those energies' mean size.", "method": "Plane-wave PAW DFT in our DFT code. rev-vdW-DF2 made the structures and vibrations, from starts that learned potentials proposed, and r²SCAN+rVV10, optB88-vdW and RPBE are single points on those structures. optB88-vdW is close kin to rev-vdW-DF2, so their agreement shows little, and RPBE has no dispersion, so it binds large fragments too weakly. A star marks what is adsorbed. Each fragment is alone in its cell on a clean face, where a film that grows is crowded and rough. Energies are electronic, with no zero-point energy unless they say so. The slab is Ru100, with its lowest 50 atoms held, in a cell of 1.59 nm² by 22.5 Å, with a dipole correction. Its k-mesh is 2×2 shifted for structures and 3×3 shifted for energies, which are extrapolated from a Gaussian smearing of 0.2 eV. Each energy had a search for lower electronic states. rev-vdW-DF2's also tested for a magnet, and the other methods have spin only where it found one. Wavenumbers are with the slab held still, so by the reduced mass the stretch of a bond to one of its atoms is too low, by up to about half where that atom is much the lighter. Reactants and products are each at their lowest found, and apart, from runs that aren't among those timed here. Atoms count as bonded within 1.22 times the sum of their covalent radii plus 0.1 Å, and hollows of different stacking aren't told apart.", "search": "The learned potential PET-MAD began 18 scans and 40 guesses with the bonds half made, and refined the lowest, which it also tried at 24 other places. Another learned potential climbed from 32 copies of the lowest tops. DFT tried 3 of the lowest paths, and a lower one may exist. Moves between sites and conformers are taken to be faster than the step. One calculator jumped between all these structures, which is the likely cause of any warning on its trajectory's energy.", "known_errors": ["Against 15 barriers of small molecules on Ru, Rh, Ir and NiAl, derived from measurements (three are those of functionals that match molecular beams, one of them RPBE), the mean absolute error was 0.41 eV (46% of the mean size) in rev-vdW-DF2, 0.50 (55%) in r²SCAN+rVV10, 0.35 (39%) in optB88-vdW and 0.16 (18%) in RPBE. On average rev-vdW-DF2 put the 7 from the gas 0.56 eV (77%) too low, the 5 splittings on the surface 0.29 eV (31%) too low and the 3 recombinations 0.28 eV (22%) too high. In rev-vdW-DF2, 29 differences between them of over 0.2 eV (0.87 on average) were 58% off, and 86% had the right sign. So rev-vdW-DF2 missed our pass mark (0.2 eV and 25%, with differences under 50% off and 85% right in sign). RPBE met it. Trends between faces are barely tested. No measured case had a halogen, a precursor or a large ligand, or was on Mo or a silicide.", "A random 162 steps were searched again on PET-MAD alone, about three times as hard and from another seed. In rev-vdW-DF2 its top was over 0.1 eV lower (about 14% of a typical barrier) in 24, and that much higher in 11. Only 10 of the lower ones were converged saddles that lead to the products, and those were at most 0.5 eV lower.", "As a test of the program alone, VASP made r²SCAN+rVV10 single points on the same structures for 1099 steps of smaller fragments without spin. Its barriers differed from our DFT code's by a mean 0.004 eV (0.6% of their mean size), and by at most 0.03."], "outcome": "The top is a saddle that was converged on DFT's forces, with a negative curvature along its mode. DFT relaxations from its two sides gave the structures before and after it. Those could stop at 0.05 eV/Å, so either may be a shelf and no true minimum.", "top_above_the_reactants_eV": {"rev-vdW-DF2": 0.94, "r²SCAN+rVV10": 0.97, "optB88-vdW": 1.05, "RPBE": 1.0, "range": "0.11 eV, 11% of their mean size (0.11 eV without RPBE)"}, "reaction_energy_eV": {"rev-vdW-DF2": 0.25, "r²SCAN+rVV10": 0.24, "optB88-vdW": 0.35, "RPBE": 0.3, "range": "0.11 eV, 39% of their mean size (0.11 eV without RPBE)", "signs": "agree"}, "rates": {"about": "By transition-state theory, at kT/h over the highest in free energy of the top and the two sides, with no tunnelling, diffusion or count of equivalent paths. Where two fragments meet, a constant is per site, and is to be multiplied by both coverages. The adsorbate's atoms vibrate harmonically on a rigid slab, with imaginary modes and those under 50 cm⁻¹ raised to that, which understates the entropy of what is loosely bound.", "°C": [200, 300, 400], "forward": {"rev-vdW-DF2_zero_point_change_to_the_top_eV": -0.17, "rev-vdW-DF2_prefactor_over_the_top_at_300_°C_per_s": "1.3e+13", "log10_rate_constant_per_s": {"rev-vdW-DF2": [4.8, 6.3, 7.4], "r²SCAN+rVV10": [4.5, 6.1, 7.2], "optB88-vdW": [3.6, 5.3, 6.6], "RPBE": [4.1, 5.8, 6.9], "range": [1.2, 1.0, 0.8], "range_without_RPBE": [1.2, 1.0, 0.8]}}, "backward": {"rev-vdW-DF2_zero_point_change_to_the_top_eV": 0.01, "rev-vdW-DF2_prefactor_over_the_top_at_300_°C_per_s": "1.0e+13", "log10_rate_constant_per_s": {"rev-vdW-DF2": [5.5, 6.9, 7.8], "r²SCAN+rVV10": [5.1, 6.5, 7.5], "optB88-vdW": [5.5, 6.8, 7.8], "RPBE": [5.4, 6.8, 7.7], "range": [0.4, 0.4, 0.3], "range_without_RPBE": [0.4, 0.4, 0.3]}}}, "in_rev-vdW-DF2": {"apart": {"cyclo[C(C(CH2)2)CH(O)CHC(C)CHCH]*": "C to 3 Ru; C to 1 Ru (×7); O to 1 Ru", "cyclo[C(C(CH)(CH2))CH(O)CHC(C)CHCH]*": "C to 3 Ru; C to 1 Ru (×7); C to 2 Ru; O to 1 Ru", "H*": "H to 3 Ru"}, "along_the_path": {"before": {"eV_against_the_top_on_the_structures_mesh": -0.49, "parting_C12–H14_Å": 1.11, "bonded": "C to 3 Ru; C to 1 Ru (×6); C to 2 Ru (×2); O to 1 Ru"}, "top": {"eV_against_the_top_on_the_structures_mesh": 0.0, "parting_C12–H14_Å": 1.58, "bonded": "C to 3 Ru; C to 1 Ru (×6); C to 2 Ru (×2); H to 1 Ru; O to 1 Ru"}, "after": {"eV_against_the_top_on_the_structures_mesh": -0.66, "parting_C12–H14_Å": 2.77, "bonded": "C to 3 Ru; C to 1 Ru (×6); C to 2 Ru (×2); H to 3 Ru; O to 1 Ru"}}, "at_the_top": {"bonds_to_the_slab_Å": {"C1–Ru(s)": [2.0, 2.0, 2.13], "C2–Ru(s)": [2.17], "C3–Ru(s)": [2.28], "C5–Ru(s)": [2.32], "C7–Ru(s)": [2.14], "C8–Ru(s)": [2.31, 2.53], "C9–Ru(s)": [2.27], "C12–Ru(s)": [2.09, 2.15], "H14–Ru(s)": [1.67], "O17–Ru(s)": [2.03], "C18–Ru(s)": [2.25]}, "own_bonds_Å": {"C1–C2": 1.45, "C2–C3": 1.48, "C3–C5": 1.41, "C5–C7": 1.48, "C7–C8": 1.47, "C8–C9": 1.45, "C8–C12": 1.48, "C7–C15": 1.55, "C15–O17": 1.42, "C2–C18": 1.43, "C15–C18": 1.52}, "bader_charge_e": -1.66, "bader_charges_e": {"C1": -0.51, "C2": -0.05, "C3": -0.1, "C5": -0.1, "C7": -0.12, "C8": -0.06, "C9": -0.19, "C12": -0.32, "C15": 0.54, "O17": -0.96, "C18": -0.11}, "work_function_eV": {"clean": 5.29, "with_it": 4.61}, "d_band_centre_of_the_bonded_atoms_when_clean_eV": -1.46, "largest_move_of_a_slab_atom_Å": 0.19, "wavenumbers_cm-1": "916i 96 162 198 238 300 303 327 356 378 400 413 441 460 464 491 527 540 562 587 599 621 641 663 706 748 778 840 849 852 909 918 920 948 978 1032 1071 1125 1151 1175 1212 1228 1235 1241 1305 1348 1371 1396 1422 1826 2817 2949 2959 3025 3065 3069 3083", "structure_Å": "C1 0.00 0.00 1.26; C2 -0.44 1.12 2.07; C3 -1.89 1.32 2.25; H4 -2.48 0.51 2.69; C5 -2.38 2.64 2.25; H6 -3.37 2.81 2.68; C7 -1.50 3.82 2.06; C8 -2.19 5.11 2.06; C9 -1.58 6.41 2.18; H10 -0.50 6.46 2.37; H11 -2.14 7.20 2.69; C12 -3.63 5.23 1.72; H13 -4.26 5.77 2.44; H14 -4.64 4.01 1.67; C15 -0.04 3.64 2.55; H16 0.00 3.81 3.65; O17 0.89 4.54 1.96; C18 0.43 2.23 2.21; H19 1.49 2.05 2.44; Ru(s) -1.41 -0.73 0.04; Ru(s) 0.06 1.75 0.05; Ru(s) 1.47 -0.70 0.10; Ru(s) -2.69 1.70 0.14; Ru(s) -1.35 4.03 -0.06; Ru(s) -2.66 6.38 0.19; Ru(s) -4.16 4.05 0.08; Ru(s) 1.36 4.09 0.03"}}, "notes": ["Whatever has over nine atoms other than H is in a wider cell than the rest. Each energy is taken against its own cell's clean slab."], "run_times": ["a search for a fragment's poses with the learned potential PET-MAD (119 atoms): 1,253 s on 16 vCPUs (AMD EPYC).", "a search for a step's saddles with the learned potential PET-MAD (119 atoms): 1,399 s on 16 vCPUs (AMD EPYC).", "rev-vdW-DF2 search for a saddle and its ends in our DFT code, with the learned potential PET-MAD choosing the steps, 2 runs (119 atoms): 1,156 to 1,627 s each on 16 vCPUs (AMD EPYC).", "rev-vdW-DF2 relaxation of a slab in our DFT code (100 atoms): 82 s on 16 vCPUs (AMD EPYC).", "rev-vdW-DF2 single point on a slab in our DFT code, with a search for lower electronic states, 3 runs (100 to 119 atoms): 38 to 1,357 s each on 16 vCPUs (AMD EPYC).", "r²SCAN+rVV10 single point on a slab in our DFT code, with a search for lower electronic states, 2 runs (100 to 119 atoms): 295 to 441 s each on 16 vCPUs (AMD EPYC).", "optB88-vdW single point on a slab in our DFT code, with a search for lower electronic states, 2 runs (100 to 119 atoms): 97 to 144 s each on 16 vCPUs (AMD EPYC).", "RPBE single point on a slab in our DFT code, with a search for lower electronic states, 2 runs (100 to 119 atoms): 71 to 130 s each on 16 vCPUs (AMD EPYC).", "searches for saddles and their ends with a learned potential, and not DFT (119 atoms): 15 s on one shared H100.", "rev-vdW-DF2 force constants of an adsorbate by finite differences in our DFT code, 4 runs (119 atoms): 1,289 to 1,780 s each on 16 vCPUs (AMD EPYC)."]}